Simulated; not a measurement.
{"formula": "La6As2Se3S", "space_group": "C2/m", "property": "Bader charges", "method": {"name": "r²SCAN+rVV10, with Bader's analysis of the density", "program": "our DFT code", "known_error": "In our tests on over 100 crystals, our DFT code's and VASP's mean charges of an element differed by 0.01 e in the median, and by about 0.3 e at most, in perchlorates, where our DFT code's match a calculation with all the electrons."}, "notes": ["A Bader charge is not an oxidation state: in a salt it's usually smaller, and in an alloy it also counts how the atoms share the space.", "Our own script averages the atoms' charges, and gives any maximum of the density on a bond between two like atoms of a non-metal or metalloid to those atoms.", "Electrons between the atoms, as in an electride, count as an atom's unless the density has a maximum there."], "structure": {"cell": {"a": 18.774, "b": 4.295, "c": 8.607, "beta": 103.74}, "sites": [["La", "4i", 0.1623, 0, 0.5862], ["La", "4i", 0.1686, 0, 0.0785], ["La", "4i", 0.4987, 0, 0.2606], ["As", "4i", 0.3343, 0, 0.1681], ["Se", "2a", 0, 0, 0], ["Se", "4i", 0.332, 0, 0.666], ["S", "2c", 0, 0, 0.5]], "relaxed_in": "r²SCAN+rVV10", "starting_structure": "a calculated one from the Alexandria database"}, "values": {"mean_charges_e": {"La": 1.59, "As": -1.8, "Se": -1.46, "S": -1.59}, "mean_basin_volumes_Å3": {"La": 23.2, "As": 34.1, "Se": 33.5, "S": 29.3}}, "ground_state": {"method": "r²SCAN+rVV10", "program": "our DFT code", "energy_above_hull_meV_per_atom": 7, "magnetic_order": "none"}, "run_times": {"this_property": ["Our DFT code, r²SCAN+rVV10 single point with Bader charges (12 atoms, 288 k-points): 28 s on 16 vCPUs (AMD EPYC)."]}}